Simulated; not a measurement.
{"formula": "ZrO2", "space_group": "P2_1/c", "property": "a dopant's or impurity's charge states, levels and formation energy", "of": {"defect": "S on O's site", "site": ["O", "4e", 0.4311, 0.167, 0.6554]}, "series": ["Guests on O's site in ZrO2 (P2_1/c)", "S on O's site in different crystals"], "results": {"r²SCAN": {"method": {"name": "r²SCAN supercell at one k-point, searched from several starting structures in PBEsol, with more supplied afterwards, corrected for its size, and set against HSE06's band edges, with the energies of the states that are stable or nearly so from a larger supercell of 144 atoms", "program": "VASP 6.6.1 for the supercells and the alignment of the band edges, and our DFT code for the host's permittivities, gap in HSE06 and competing phases, with our own scripts for the search, the relaxations and the size correction", "known_error": "As it's run here, against 16 measured levels of s and p elements on a site (12 in Si or Ge), this method was 0.09 eV off on average, or 7% of the gap (34% at worst), where guessing mid-gap is 31% off. That passed our mark. It gave no value for 2 more. The tests of the method as it's run here weren't blind: the calculation, and our rules for which values count, were refined after results on those cases had been seen, though nothing was fitted to them. Formation energies were checked only for 8 interstitial 3d metals in Si, and were 0.43 eV (16%) from measured ones on average, and mostly too low.", "formation_energies": "They are VASP's, all lowered by 0.12 eV, which is our DFT code's difference from it on single points at a charge of 0, each with its own elements. That is because VASP's PAW files here are lighter. At a charge of +6 the shifted energy still lies about 0.15 eV above our DFT code's."}, "values": {"host_band_gap_in_HSE06_eV": 5.21, "stable_charges": [6, 2, 0, -2], "further_charges_may_be_stable": true, "transition_levels": [{"charges": "+6/+2", "above_valence_band_eV": 1.63, "below_conduction_band_eV": 3.58}, {"charges": "+2/0", "above_valence_band_eV": 2.04, "below_conduction_band_eV": 3.17}, {"charges": "0/-2", "above_valence_band_eV": 5.16, "below_conduction_band_eV": 0.05}], "formation_energy_with_fermi_level_at_valence_band_top_eV": {"+6": -8.51, "+4": -5.17, "+3": -3.14, "+2": -1.99, "+1": 0.45, "0": 2.08, "-1": 7.43, "-2": 12.41}, "formation_energy_with_fermi_level_in_mid_gap_eV": 2.08, "growth_for_these_energies": {"favours_the_defect": "most", "chemical_potentials_from_elements_at_0_K_eV": {"S": -1.79, "O": -4.63}, "in_equilibrium_with": ["solid ZrOS from the Materials Project"]}, "capture_of_a_carrier": {"charge_before": 2, "captures": "electron", "zero_phonon_line_eV": 2.76, "relaxation_energy_eV": 1.98, "mean_phonon_energy_meV": 42, "huang_rhys_factor": 46.9, "classical_barrier_to_nonradiative_capture_eV": 0.08, "emission_peak_if_radiative_eV": null, "emission_width_at_300_K_eV": null}}, "bader_charges": {"method": "Bader's partition of r²SCAN's density in our DFT code, on VASP's structures and spins, in units of e. They are usually much smaller than formal charges.", "by_the_cell's_charge": {"+6": {"guest": 2.69, "atom_that_it_replaces": -1.32, "nearest_neighbours": [{"element": "O", "count": 3, "mean_charge": -1.39, "in_the_perfect_crystal": -1.35}]}, "+2": {"guest": -0.11, "atom_that_it_replaces": -1.32, "nearest_neighbours": [{"element": "O", "count": 1, "mean_charge": -1.19, "in_the_perfect_crystal": -1.32}]}, "0": {"guest": -1.14, "atom_that_it_replaces": -1.32, "nearest_neighbours": [{"element": "Zr", "count": 3, "mean_charge": 2.59, "in_the_perfect_crystal": 2.69}, {"element": "O", "count": 6, "mean_charge": -1.34, "in_the_perfect_crystal": -1.34}]}, "−2": {"guest": -1.27, "atom_that_it_replaces": -1.32, "nearest_neighbours": [{"element": "Zr", "count": 4, "mean_charge": 2.45, "in_the_perfect_crystal": 2.69}, {"element": "O", "count": 4, "mean_charge": -1.34, "in_the_perfect_crystal": -1.34}]}}}, "second_code": {"method": "Our DFT code repeated the stable states in r²SCAN as single points on VASP's structures and spins, with its own PAW files and its own energies of the elements. It then searched each for a lower electronic state, with the spin free and the atoms held. The structures, the band edges, any change in a larger supercell and any hydrogen-like estimate are taken from the first calculation, so those aren't checked.", "levels_above_valence_band": {"(+6/+2)": {"VASP_eV": 1.63, "dft_eV": 1.66, "difference_as_percent_of_the_gap": 0.7}, "(+2/0)": {"VASP_eV": 2.04, "dft_eV": 2.05, "difference_as_percent_of_the_gap": 0.2}, "(0/−2)": {"VASP_eV": 5.16, "dft_eV": 5.15, "difference_as_percent_of_the_gap": -0.2}}, "formation_energy_from_the_elements_in_mid_gap": {"VASP_eV": 5.04, "dft_eV": 4.92, "difference_as_percent": -2.5}, "search_by_charge": {"+6": "It found no state more than 0.05 eV lower.", "+2": "It found no state more than 0.05 eV lower.", "0": "It found no state more than 0.05 eV lower.", "−2": "It found no state more than 0.05 eV lower."}}, "g0w0": {"method": "Our DFT code ran G₀W₀ from r²SCAN, without spin–orbit coupling, on the host's own cell, with a k-mesh of 3×3×3, and on the defect's closed shells, with the supercell's 72 sites and one k-point. A closed shell's quasiparticle gives the level with the atoms held, and our own code corrects that for the cell's size, taking its charge as a point. VASP's energy of the relaxation that follows is added where an electron leaves, and subtracted where one arrives. A level that takes several electrons at once is the mean of its steps. These levels weren't converged in the cell's size or checked against measurements, and a d or f level can depend strongly on the functional from which G₀W₀ starts.", "host's_gap_eV": 5.5, "levels": {"(+2/0)": {"r²SCAN's_level_as_percent_of_HSE06's_gap": 39, "G₀W₀'s_level_above_its_valence_band_eV": 2.09, "as_percent_of_its_gap": 38, "steps": [{"from_charge": 2, "to_charge": 1, "G₀W₀'s_level_with_the_atoms_held_eV": 4.64, "r²SCAN's_relaxation_energy_eV": 1.98, "change_in_a_larger_supercell_eV": -0.03}, {"from_charge": 0, "to_charge": 1, "G₀W₀'s_level_with_the_atoms_held_eV": 0.76, "r²SCAN's_relaxation_energy_eV": 0.84, "change_in_a_larger_supercell_eV": -0.04}]}}}}, "HSE06": {"method": {"name": "HSE06 supercell at one k-point, with the atoms relaxed from where r²SCAN left them after a search in PBEsol, and also from where the other hybrid did, and from the structures that were supplied afterwards, and corrected for its size, with r²SCAN's changes of energy in a larger supercell of 144 atoms", "program": "Our DFT code, after the semilocal runs in VASP 6.6.1, with our own scripts for the search, the relaxations and the size correction", "known_error": "As it's run here, against 18 measured levels of s and p elements on a site (13 in Si or Ge), this method was 0.08 eV off on average, or 9% of the gap (36% at worst), and mostly too high, where guessing mid-gap is 32% off. That passed our mark. The tests of the method as it's run here weren't blind: the calculation, and our rules for which values count, were refined after results on those cases had been seen, though nothing was fitted to them."}, "values": {"host_band_gap_eV": 5.29, "stable_charges": [6, 2, 0, -1], "further_charges_may_be_stable": true, "transition_levels": [{"charges": "+6/+2", "above_valence_band_eV": 1.82, "below_conduction_band_eV": 3.47}, {"charges": "+2/0", "above_valence_band_eV": 2.17, "below_conduction_band_eV": 3.11}, {"charges": "0/-1", "above_valence_band_eV": 5.1, "below_conduction_band_eV": 0.19}], "capture_of_a_carrier": {"charge_before": -1, "captures": "hole", "zero_phonon_line_eV": 5.1, "relaxation_energy_eV": 0.69, "mean_phonon_energy_meV": 64, "huang_rhys_factor": 10.7, "classical_barrier_to_nonradiative_capture_eV": 7.04, "emission_peak_if_radiative_eV": 4.41, "emission_width_at_300_K_eV": 0.54}}}, "DD-RSH-CAM": {"method": {"name": "DD-RSH-CAM supercell at one k-point, with the atoms relaxed from where r²SCAN left them after a search in PBEsol, and also from where the other hybrid did, and from the structures that were supplied afterwards, and corrected for its size, with r²SCAN's changes of energy in a larger supercell of 144 atoms", "program": "Our DFT code, after the semilocal runs in VASP 6.6.1, with our own scripts for the search, the relaxations and the size correction", "known_error": "As it's run here, against 16 measured levels of s and p elements on a site (13 in Si or Ge), this method was 0.10 eV off on average, or 10% of the gap (42% at worst), and mostly too high, where guessing mid-gap is 31% off. That passed our mark. It gave no value for 2 more. The tests of the method as it's run here weren't blind: the calculation, and our rules for which values count, were refined after results on those cases had been seen, though nothing was fitted to them."}, "values": {"host_band_gap_eV": 6.33, "stable_charges": [6, 2, 0, -1, -2], "further_charges_may_be_stable": true, "transition_levels": [{"charges": "+6/+2", "above_valence_band_eV": 2.55, "below_conduction_band_eV": 3.78}, {"charges": "+2/0", "above_valence_band_eV": 2.87, "below_conduction_band_eV": 3.46}, {"charges": "0/-1", "above_valence_band_eV": 5.81, "below_conduction_band_eV": 0.52}, {"charges": "-1/-2", "above_valence_band_eV": 6.01, "below_conduction_band_eV": 0.32}], "capture_of_a_carrier": {"charge_before": -1, "captures": "hole", "zero_phonon_line_eV": 5.81, "relaxation_energy_eV": 0.77, "mean_phonon_energy_meV": 66, "huang_rhys_factor": 11.8, "classical_barrier_to_nonradiative_capture_eV": 8.17, "emission_peak_if_radiative_eV": 5.03, "emission_width_at_300_K_eV": 0.57}}}}, "formation_energy_from_the_elements_in_mid_gap": {"about": "The guest comes from its element at 0 K, and any atom that it replaces returns to its own, so no compound limits their chemical potentials. The Fermi level is in the middle of HSE06's gap, and each method has its own lowest charge there. The elements have r²SCAN's structures and magnetic orders in each method, but for weak moments and moves worth under 0.05 eV, and any change that r²SCAN found in a larger supercell is added in each, unless the notes on HSE06 say otherwise. Unless it's noted otherwise, the r²SCAN and rev-vdW-DF2 values are VASP's, shifted by our DFT code's difference from it on single points in r²SCAN. The HSE06 value comes from the same code and supercells as its levels, with no dispersion forces. The rev-vdW-DF2 value comes from single points in VASP on r²SCAN's structures and spins, at each charge within 0.5 eV of the lowest in r²SCAN. HSE06's and rev-vdW-DF2's formation energies haven't been checked against measurements.", "r²SCAN": {"program": "VASP, shifted towards our DFT code", "charge": 0, "energy_eV": 4.92}, "HSE06": {"program": "our DFT code", "charge": 0, "energy_eV": 4.82, "by_charge_with_fermi_level_at_valence_band_top_eV": {"+6": -6.81, "+2": 0.47, "0": 4.82, "−1": 9.91}}, "rev-vdW-DF2": {"program": "VASP, shifted towards our DFT code", "charge": 0, "energy_eV": 4.74}, "agreement": {"on_the_sign": "they agree", "spread_eV": 0.18, "spread_as_percent_of_the_mean_size": 4}}, "explaining_quantities": {"about": "These are for the first supercell, and the charges that came out stable, except those whose energy is only an estimate. Each functional relaxes from the last one's structure, and stops once it's predicted to gain under 8 meV more (16 in r²SCAN, after its first step), so distances may be a few hundredths of an Å off its own minimum, or still the last one's. One k-point can split bonds that should be equal, by as much as 6% for a soft centre in a narrow gap, and so a splitting of that size doesn't show a real distortion. A guest's move off its site may be false too. Orbitals are Kohn–Sham ones at the supercell's one k-point, which misses the band edges, and count from that functional's own valence-band top with no correction for the cell's charge, so they aren't transition levels. The nearest atoms needn't all be bonded.", "host_band_edges_on_r²SCAN's_structure_with_the_mean_potentials_aligned": {"r²SCAN": {"valence_band_top_eV": 0.0, "conduction_band_bottom_eV": 4.15}, "HSE06": {"valence_band_top_eV": -0.7, "conduction_band_bottom_eV": 4.51}}, "host_static_permittivity_in_r²SCAN_principal_values": [16.5, 21.0, 22.8], "r²SCAN": {"moments_and_shares": "within VASP's atomic spheres", "nearest_atoms_of_the_replaced_atom_Å": {"Zr": [2.05, 2.07, 2.16], "O": [2.55]}, "by_charge": {"+6": {"nearest_atoms_Å": {"O": [1.52, 1.53, 1.53], "Zr": [2.58]}, "guest_off_its_site_Å": 3.07, "largest_move_of_a_host_atom_Å": 1.5, "the_cell's_moment_μB": 0, "highest_filled_orbital": {"eV": -0.11, "percent_on_the_guest": 2}, "lowest_empty_orbital": {"eV": 4.14, "percent_on_the_guest": 0}}, "+2": {"nearest_atoms_Å": {"O": [1.71, 2.53], "Zr": [2.51, 2.53]}, "guest_off_its_site_Å": 1.38, "largest_move_of_a_host_atom_Å": 0.28, "the_cell's_moment_μB": 0, "highest_filled_orbital": {"eV": 0.33, "percent_on_the_guest": 30}, "lowest_empty_orbital": {"eV": 3.59, "percent_on_the_guest": 20}}, "0": {"no_atom_moved_in_this_functional": true, "nearest_atoms_Å": {"Zr": [2.41, 2.6, 2.96], "O": [2.69, 2.72, 2.78, 2.8, 2.87, 2.93, 2.95]}, "guest_off_its_site_Å": 0.79, "largest_move_of_a_host_atom_Å": 0.4, "the_cell's_moment_μB": 0, "highest_filled_orbital": {"eV": 0.74, "percent_on_the_guest": 43}, "lowest_empty_orbital": {"eV": 4.25, "percent_on_the_guest": 0}}, "-2": {"nearest_atoms_Å": {"Zr": [2.38, 2.45, 2.53, 2.69], "O": [2.59, 2.59, 2.67, 2.83, 2.94, 2.96]}, "guest_off_its_site_Å": 1.13, "largest_move_of_a_host_atom_Å": 0.5, "the_cell's_moment_μB": 0, "highest_filled_orbital": {"eV": 3.76, "percent_on_the_guest": 2}, "lowest_empty_orbital": {"eV": 4.33, "percent_on_the_guest": 0}}}}, "HSE06": {"moments_and_shares": "Hirshfeld's and Voronoi's, in our DFT code", "nearest_atoms_of_the_replaced_atom_Å": {"Zr": [2.06, 2.06, 2.15], "O": [2.54]}, "by_charge": {"+6": {"nearest_atoms_Å": {"O": [1.52, 1.53, 1.53], "Zr": [2.58]}, "guest_off_its_site_Å": 3.08, "largest_move_of_a_host_atom_Å": 1.5, "the_cell's_moment_μB": 0, "highest_filled_orbital": {"eV": -0.09, "percent_on_the_guest": 8}, "lowest_empty_orbital": {"eV": 5.27, "percent_on_the_guest": 0}}, "+2": {"nearest_atoms_Å": {"O": [1.69, 2.55], "Zr": [2.5, 2.55]}, "guest_off_its_site_Å": 1.4, "largest_move_of_a_host_atom_Å": 0.29, "the_cell's_moment_μB": 0, "highest_filled_orbital": {"eV": 0.49, "percent_on_the_guest": 36}, "lowest_empty_orbital": {"eV": 4.84, "percent_on_the_guest": 25}}, "0": {"nearest_atoms_Å": {"Zr": [2.42, 2.59, 2.99], "O": [2.69, 2.7, 2.77, 2.81, 2.86, 2.93, 2.97]}, "guest_off_its_site_Å": 0.78, "largest_move_of_a_host_atom_Å": 0.4, "the_cell's_moment_μB": 0, "highest_filled_orbital": {"eV": 0.96, "percent_on_the_guest": 51}, "lowest_empty_orbital": {"eV": 5.37, "percent_on_the_guest": 2}}, "-1": {"nearest_atoms_Å": {"Zr": [2.41, 2.56], "O": [2.68, 2.73, 2.76, 2.83, 2.85, 2.97]}, "guest_off_its_site_Å": 0.73, "largest_move_of_a_host_atom_Å": 0.37, "the_cell's_moment_μB": 1, "moment_on_the_guest_μB": 0.02, "highest_filled_orbital": {"eV": 4.43, "percent_on_the_guest": 2}, "lowest_empty_orbital": {"eV": 5.39, "percent_on_the_guest": 1}}}}, "DD-RSH-CAM": {"moments_and_shares": "Hirshfeld's and Voronoi's, in our DFT code", "nearest_atoms_of_the_replaced_atom_Å": {"Zr": [2.05, 2.07, 2.14], "O": [2.53, 2.56]}, "by_charge": {"+6": {"nearest_atoms_Å": {"O": [1.51, 1.51, 1.52, 2.66], "Zr": [2.58]}, "guest_off_its_site_Å": 3.11, "largest_move_of_a_host_atom_Å": 1.49, "the_cell's_moment_μB": 0, "highest_filled_orbital": {"eV": -0.03, "percent_on_the_guest": 16}, "lowest_empty_orbital": {"eV": 6.26, "percent_on_the_guest": 0}}, "+2": {"nearest_atoms_Å": {"O": [1.66, 2.55], "Zr": [2.51, 2.54, 2.61]}, "guest_off_its_site_Å": 1.42, "largest_move_of_a_host_atom_Å": 0.31, "the_cell's_moment_μB": 0, "highest_filled_orbital": {"eV": 0.72, "percent_on_the_guest": 40}, "lowest_empty_orbital": {"eV": 5.9, "percent_on_the_guest": 23}}, "0": {"nearest_atoms_Å": {"Zr": [2.41, 2.57], "O": [2.7, 2.7, 2.76, 2.82, 2.84, 2.94]}, "guest_off_its_site_Å": 0.79, "largest_move_of_a_host_atom_Å": 0.42, "the_cell's_moment_μB": 0, "highest_filled_orbital": {"eV": 1.09, "percent_on_the_guest": 54}, "lowest_empty_orbital": {"eV": 6.39, "percent_on_the_guest": 2}}, "-1": {"nearest_atoms_Å": {"Zr": [2.39, 2.41, 2.55], "O": [2.68, 2.72, 2.75, 2.83, 2.85, 2.97]}, "guest_off_its_site_Å": 0.73, "largest_move_of_a_host_atom_Å": 0.39, "the_cell's_moment_μB": 1, "moment_on_the_guest_μB": 0.02, "highest_filled_orbital": {"eV": 4.78, "percent_on_the_guest": 2}, "lowest_empty_orbital": {"eV": 6.41, "percent_on_the_guest": 1}}, "-2": {"nearest_atoms_Å": {"Zr": [2.47, 2.54, 2.66], "O": [2.58, 2.58, 2.68, 2.84, 2.93, 2.95]}, "guest_off_its_site_Å": 1.1, "largest_move_of_a_host_atom_Å": 0.44, "the_cell's_moment_μB": 0, "highest_filled_orbital": {"eV": 4.75, "percent_on_the_guest": 8}, "lowest_empty_orbital": {"eV": 6.5, "percent_on_the_guest": 1}}}}}, "structure": {"host": {"relaxed_in": "r²SCAN", "relaxed_by": "our DFT code", "cell": {"a": 5.153, "b": 5.225, "c": 5.33, "beta": 99.41}, "sites": [["Zr", "4e", 0.2239, 0.0421, 0.2903], ["O", "4e", 0.0504, 0.7427, 0.5221], ["O", "4e", 0.4311, 0.167, 0.6554]], "starting_structure": "a measured one from the Crystallography Open Database"}, "defect_in_r²SCAN": {"supercell_vectors_Å": [[6.014, -5.225, -5.27], [6.014, 5.225, -5.27], [3.43, 0.0, 10.51]], "the_16_nearest_atoms_from_the_guest_by_charge_Å": {"+6": [["O", 1.04, -1.1, -0.16], ["O", 0.72, 1.31, -0.32], ["O", -0.94, -0.38, -1.16], ["Zr", -1.43, 0.2, 2.14], ["O", -2.36, 1.07, 0.58], ["O", 0.44, -1.06, 2.65], ["O", 0.06, 1.58, 2.42], ["O", -1.77, -1.69, 1.56], ["Zr", -0.17, -2.36, -1.82], ["O", -1.86, 1.91, -1.99], ["O", 1.37, -1.21, -2.81], ["Zr", 1.63, -2.63, 1.43], ["Zr", -3.14, 0.43, -1.33], ["Zr", 1.59, 2.71, 1.43], ["O", 1.01, 1.41, -3.0], ["Zr", -0.14, 2.98, -1.8]], "+2": [["O", -0.15, 1.2, 1.21], ["Zr", -1.14, 2.15, -0.6], ["Zr", 2.2, -0.75, -1.0], ["O", 0.87, -2.34, -0.41], ["Zr", -1.52, -0.37, 2.06], ["O", 0.27, -1.42, 2.34], ["O", -2.63, 0.87, 0.46], ["O", 2.68, 0.8, 0.39], ["O", -2.17, -1.81, 0.64], ["O", 0.76, 2.91, -0.4], ["O", -1.58, -1.75, -1.97], ["O", -1.97, 0.92, -2.21], ["O", 1.16, -1.2, -2.81], ["Zr", 1.62, 2.42, 1.6], ["Zr", -0.62, -0.31, -3.32], ["Zr", -3.22, -0.68, -0.97]], "0": [["Zr", -1.02, 2.16, 0.19], ["Zr", 2.27, -0.76, -0.29], ["Zr", -0.46, -0.27, -2.55], ["O", 1.08, -2.44, 0.29], ["O", -2.02, 0.94, -1.55], ["O", -0.3, 1.56, 2.27], ["O", -1.58, -1.87, -1.36], ["O", 1.33, -1.26, -2.22], ["O", -2.55, 0.88, 1.13], ["O", -2.0, -1.72, 1.32], ["Zr", -1.27, -0.21, 2.67], ["O", 2.72, 0.8, 1.11], ["O", 0.84, 2.98, 0.37], ["Zr", -3.07, -0.65, -0.31], ["O", 0.49, -1.27, 2.93], ["Zr", -0.83, -3.27, 0.09]], "-2": [["Zr", -1.94, 0.67, 1.19], ["Zr", 1.19, -2.05, 0.65], ["Zr", -1.37, -1.51, -1.51], ["O", -0.04, -0.24, -2.57], ["O", 2.47, -0.46, -0.64], ["O", -0.26, 2.1, 1.63], ["Zr", 1.51, 1.02, -1.98], ["O", 1.86, -0.52, 2.07], ["O", 0.3, -2.69, -1.15], ["O", 0.38, 2.64, -1.29], ["O", -3.02, -0.39, -0.56], ["O", -1.06, 0.0, 3.02], ["O", -2.5, 2.18, -0.3], ["O", 2.7, 2.13, -0.34], ["Zr", 1.1, 3.23, 0.65], ["Zr", 0.69, 1.11, 3.26]]}}}, "notes": {"on all the methods": ["Charges from +6 to −2 were calculated, in a supercell of 72 atoms whose images lie 9.6 Å apart. There, at one mean-value k-point, away from Γ, VASP relaxed 245 defect structures with PBEsol, and then, with r²SCAN, the best at each charge that the defect held. A relaxation stops, often at its first step in the second functional, once it is predicted to gain under 4 meV more in the first or 8 meV in the second (16 after its first step), and that gain is counted. One that runs out of steps may have up to 50 meV left. The size correction (after Kumagai and Oba) uses a static permittivity of 17 to 23 by axis. Of the structures in PBEsol, 88 began from random distortions on the reported site, at charges of +6, +4, +3, +2, +1, 0, −1 and −2, and 23 of these came to no usable end. Where PBEsol left other forms near the best there, the lowest few were relaxed in r²SCAN too. Last, 16 in PBEsol began from the best structure of a nearby charge, which led to a lower state at a charge of +4. That stage, with its finds carried to nearby charges, lowered the first supercell's own state by 0.23 eV at +6, 0.27 eV at +5 and 0.19 eV at +4. Since the first supercell's size can decide between close structures, three more of them, at charges of +6 and +2, were relaxed in r²SCAN in a larger one too. So was one that came of relaxing a winner's structure at a nearby charge in the first supercell, at a charge of +4. For the charge +6 such a structure lies 0.17 eV (3% of HSE06's gap) below the earlier choice there, and 0.05 eV above it in the first supercell. It takes that one's place in both cells. Unless it was supplied later, a structure that was replaced didn't go on to the hybrids, in which it could be the lower. After all that, two more structures on the reported site were supplied, since other runs of ours suggested a lower state or a further stable charge. At +6 and −1 there were two from a separate search of ours for the same defect, in r²SCAN and HSE06, whose moves of the atoms were copied from a wider supercell. Each was relaxed in r²SCAN in the first supercell and, if it was sound there, in the larger one, which decides. That lowered r²SCAN's own state by 1.09 eV at +6. At −1 it gave no clearly lower state that is counted in r²SCAN. No such find was supplied at other charges, whose changes in the larger supercell stay as they were. Any other site is compared with this one as it was before those finds. Each of two sites of O had its own search through the charges. The numbers here are for the site O2, on which the defect costs least in r²SCAN, to within 0.1 eV, in mid-gap.", "The levels on the other site are only for information, and are from r²SCAN's energies in the first supercell, counted from HSE06's valence-band top. On O1 it costs 0.48 eV more in mid-gap, and has (+6/+4) at 1.05 eV; (+4/0) at 1.96 eV.", "No charge more positive than +6 was calculated, though it may reach one, so a level may be missing, and the formation energy too high.", "At a charge of +6 it has moved so far that it is really an interstitial beside a vacancy.", "An electron that might trap itself beside it wasn't sought.", "Only the nearest neighbours are listed, so longer bonds may be left out.", "An element's sites are numbered in the order in which the structure lists them.", "Every value leaves out spin–orbit coupling, which in r²SCAN hardly changes the host's gap.", "The host was relaxed with its symmetry kept. On a coarser k-mesh that both codes took, VASP's gap with the supercell's PAW files differs from our DFT code's in HSE06 by +0.003 eV (+0.1%), and in DD-RSH-CAM by +0.014 eV (+0.2%).", "DD-RSH-CAM's share of exact exchange comes from the electronic permittivity in r²SCAN, and wasn't made self-consistent. Fitted to the screening in the random-phase approximation on r²SCAN's bands, its inverse range is 1.47 Å⁻¹.", "The search can still miss a lower structure. In 91 settled defects of a random sample, twelve further random starting structures at each charge that they held lowered the least energy at some Fermi level by over 0.1 eV in 11, in r²SCAN's first supercell. The median of those falls was 0.4 eV (17% of the gap), and the largest 1.9 eV. Counting unstable charges too, 27 of 424 states fell by over 0.1 eV. This record's values include no such further random structures.", "At a charge of +6, +5 and +4, the search's last stage replaced its earlier state, for a gain of under 0.5 eV. That earlier state could still be the lower in a larger supercell or a hybrid.", "To scale any error here, 0.1 eV is 1.9% of this crystal's gap in HSE06. The tests and other runs of ours that the methods' notes cite mostly used earlier builds of the programs."], "on r²SCAN": ["Aligned by the mean electrostatic potential, HSE06's valence-band top lies 0.70 eV below r²SCAN's, and its conduction-band bottom 0.36 eV above r²SCAN's, whose gap is 4.15 eV with the supercell's settings. Unless it is said below, a deep level stays put while those edges move, so its depth changes by that edge's shift.", "With r²SCAN, VASP also relaxed the states that are stable or nearly so in a larger supercell, of 144 atoms whose images lie 12.5 Å apart, and corrected them likewise. That changed their energies by +0.15 eV at +6, +0.31 eV at +5, +0.09 eV at +4, +0.03 eV at +3, +0.07 eV at +2, +0.05 eV at +1, 0.00 eV at 0, +0.07 eV at −1 and +0.06 eV at −2. The results include those changes, while the structures and the relaxation that follows a capture are the first cell's. Any other charge takes the change of the nearest one that was repeated, or of that one's earlier structure where the larger cell chose another. Counting from the valence-band top, and with the structures that the larger cell chose, the first cell alone gave (+6/+2) at 1.65 eV; (+2/0) at 2.07 eV; (0/−2) at 5.13 eV.", "The level (+6/+2) takes more than one electron at once (negative U), and there the charge +5 lies 1.23 eV higher, +4 lies 0.08 eV higher and +3 lies 0.48 eV higher. The level (+2/0) takes more than one electron at once (negative U), and there the charge +1 lies 0.41 eV higher. The level (0/−2) takes more than one electron at once (negative U), and there the charge −1 lies 0.19 eV higher.", "At a charge of 0, it has 3 Zr at 2.40 to 2.60 Å and 6 O at 2.69 to 2.93 Å, where O had 3 Zr at 2.05 to 2.16 Å and 5 O at 2.55 to 2.97 Å, and lies 0.8 Å off the site. At a charge of +2, it has 1 O at 1.71 Å, where O had 3 Zr at 2.05 to 2.16 Å (of which 3 Zr are now 2.51 to 3.39 Å away), and lies 1.4 Å off the site. At a charge of −2, it has 4 Zr at 2.38 to 2.69 Å and 4 O at 2.59 to 2.83 Å, where O had 3 Zr at 2.05 to 2.16 Å and 2 O at 2.85 to 2.96 Å, and lies 1.1 Å off the site. At a charge of +6, it has 3 O at 1.53 Å, where O had 3 Zr at 2.05 to 2.16 Å (of which 3 Zr are now 3.45 to 4.82 Å away), and lies 3.1 Å off the site, and 2 Zr atoms have moved 1.3 to 1.5 Å away from the defect's site.", "At a charge of +4 it or the atoms near it can rearrange, but the best such structure that was found misses being stable by 0.08 eV where it comes nearest: it has 3 O at 1.64 to 1.97 Å, where O had 3 Zr at 2.05 to 2.16 Å (of which 3 Zr are now 2.54 to 3.40 Å away), and lies 2.0 Å off the site.", "At a charge of +2 the defect can capture an electron from the conduction-band bottom, which frees 2.76 eV. The atoms then move, by 4.0 amu^½ Å in mass-weighted distance, and give 1.98 eV to phonons, so the emission peaks at 0.79 eV. Of that relaxation, 0.31 eV is the correction for the cell's size, mostly for the ions' polarisation beyond it. The motion and its forces are only those within the cell. By the forces that set off that motion, the phonons' mean energy is 42 meV, and so the Huang–Rhys factor is 47. That makes the band 0.68 eV wide at half its height in the cold, and 0.83 eV at 300 K. The two states' parabolas cross 0.08 eV up, which is the classical barrier to capture without light. Any error in HSE06's gap passes into these energies. This capture is at the level (+2/+1), 2.44 eV above the valence-band top and 2.76 eV below the conduction-band bottom. That isn't among the levels above, since the state at a charge of +1 misses being stable by 0.41 eV where it comes nearest. In that state, with one unpaired electron and 73% of the atoms' spin on one S and one O, it has 7 O at 2.43 to 2.95 Å and 4 Zr at 2.45 to 2.93 Å, where O had 3 Zr at 2.05 to 2.16 Å and 3 O at 2.55 to 2.97 Å, and lies 1.0 Å off the site. Stiff modes rule the phonons' mean energy, so the Huang–Rhys factor is a lower bound. By these energies so much of what the capture frees goes to phonons that it would hardly give light, so its peak and width are only for information. In our tests of an earlier version of this method in GaN, emission peaks were 0.15 to 0.9 eV too low, or 4 to 26% of its gap.", "That near the conduction-band bottom, and at so high a charge, (0/−2) may not lie in the gap at all, given the error of the correction for the cell's size. At a charge of +6 the correction for the cell's size is 3.4 eV. It takes the charge as a point, and hasn't been tested here at so high a charge, so what rests on that state is less sure than usual.", "With the Fermi level at the valence-band top, the formation energy is −5.65 eV at a charge of +5. By these runs that charge is never stable.", "O₂ is taken as no richer than at 1000 K and 1 bar, and all else is at 0 K. With the Fermi level less than 1.42 eV above the valence-band top its energy is below zero, so it would form until it had pushed the Fermi level back.", "The size correction reaches 3.4 eV in the first supercell, so the energy at a charge of +6 and +4 is less sure. The level (0/−2) lies inside r²SCAN's own conduction band, and would leave the gap if it moved with that edge to HSE06's. HSE06 often makes so wide a gap too narrow, by a few tenths of an eV or, in the widest, by over 2 eV, so levels may lie further from one edge or both than is given, and one just inside the true gap may be missed. The edges' error also passes into the formation energies of charged states, and of those with a shallow or localised carrier.", "The chemical potentials rest on energies at 0 K in r²SCAN, by our DFT code, of the elements, the host and any competing phases, each relaxed within its symmetry and searched for lower magnetic states in small cells. Those phases were picked from lists of known and predicted crystals by earlier calculations and learned potentials' estimates, so one may have been missed. Unmeasured cells that seem to be only the host with a little of the guest weren't counted.", "The formation energy depends only on the difference between the two chemical potentials, and other pairs may give the same.", "Between the charges 0 and −2 this S's Bader charge changes by only 0.13 e, so the carriers that make that difference probably lie mostly on the host's atoms."], "on HSE06": ["Our DFT code then relaxed the perfect cell and twelve of the defect's structures in HSE06, on the same lattice. The perfect cell's atoms moved by up to 0.01 Å, which gained 0.04 eV, and the defect's structures were given the same moves beforehand. The valence-band top and the gap of 5.29 eV are HSE06's by our DFT code for the crystal's own cell, whose atoms were relaxed likewise, but on a k-mesh and with its symmetry kept. That widened the gap by 0.08 eV.", "At each structure's end our DFT code searched for a lower electronic state, with the net spin free. The atoms were held in that search, so it can miss a state that is lower only once they have moved. For the states that count it found none more than 0.03 eV lower.", "At a charge of +4 the defect was also relaxed from the structure and spin that it has in DD-RSH-CAM, which gave the state that counts, whose gain on relaxing is from there. Last, this hybrid relaxed the defect straight from each supplied structure. At +6 and −1 that gave the state that counts, whose gain on relaxing is from there.", "With r²SCAN, VASP also relaxed the states that are stable or nearly so in a larger supercell, of 144 atoms whose images lie 12.5 Å apart, and corrected them likewise. That changed their energies by +0.15 eV at +6, +0.31 eV at +5, +0.09 eV at +4, +0.03 eV at +3, +0.07 eV at +2, +0.05 eV at +1, 0.00 eV at 0, +0.07 eV at −1 and +0.06 eV at −2. HSE06 wasn't run in that cell, and its energies at those charges are given the same changes. Any other charge takes the change of the nearest one that was repeated, or of that one's earlier structure where the larger cell chose another. But the hybrid's state takes −0.01 eV at −1 instead, which is r²SCAN's change for another of its structures or spins.", "As the Fermi level rises through the gap, the defect's charge goes from +6 to +2, then 0, then −1. (+6/+2) lies 1.82 eV above the valence-band top and 3.47 eV below the conduction-band bottom. It takes more than one electron at once (negative U), and there the charge +5 lies 1.61 eV higher, +4 lies 0.12 eV higher and +3 lies 0.71 eV higher. (+2/0) lies 2.17 eV above the valence-band top and 3.11 eV below the conduction-band bottom. It takes more than one electron at once (negative U), and there the charge +1 lies 0.57 eV higher. (0/−1) lies 5.10 eV above the valence-band top and 0.19 eV below the conduction-band bottom.", "Counting from the valence-band top, the study from r²SCAN's energies, in HSE06's gap of 5.21 eV on r²SCAN's structure, has (+6/+2) at 1.63 eV; (+2/0) at 2.04 eV; (0/−2) at 5.16 eV.", "At a charge of 0, it has 3 Zr at 2.40 to 2.59 Å and 5 O at 2.69 to 2.86 Å, where O had 3 Zr at 2.05 to 2.15 Å and 5 O at 2.54 to 2.98 Å, and lies 0.8 Å off the site. At a charge of −1, with one unpaired electron and 54% of the atoms' spin on two Zr, it has 3 Zr at 2.40 to 2.56 Å and 5 O at 2.68 to 2.85 Å, where O had 3 Zr at 2.05 to 2.15 Å and 5 O at 2.54 to 2.98 Å, and lies 0.7 Å off the site. At a charge of +2, it has 1 O at 1.69 Å, where O had 3 Zr at 2.05 to 2.15 Å (of which 3 Zr are now 2.50 to 3.41 Å away), and lies 1.4 Å off the site. At a charge of +6, it has 3 O at 1.52 Å, where O had 3 Zr at 2.05 to 2.15 Å (of which 3 Zr are now 3.48 to 4.83 Å away), and lies 3.1 Å off the site, and 2 Zr atoms have moved 1.3 to 1.5 Å away from the defect's site.", "At a charge of −2 it can rearrange, but the best such structure that was found misses being stable by 0.10 eV where it comes nearest: it has 4 Zr at 2.40 to 2.66 Å and 4 O at 2.57 to 2.83 Å, where O had 3 Zr at 2.05 to 2.15 Å and 2 O at 2.85 to 2.97 Å, and lies 1.2 Å off the site.", "The defect's own relaxation in HSE06 gained 1.59 eV at +6, 0.08 eV at +5, 0.20 eV at +4, 0.05 eV at +3, 0.03 eV at +2, 0.03 eV at +1, 0.01 eV at 0, 0.33 eV at −1 and 0.02 eV at −2.", "At a charge of −1 the defect can capture a hole from the valence-band top, which frees 5.10 eV. The atoms then move, by 1.7 amu^½ Å in mass-weighted distance, and give 0.69 eV to phonons, so the emission peaks at 4.41 eV. Of that relaxation, 0.25 eV is the correction for the cell's size, mostly for the ions' polarisation beyond it. The motion and its forces are only those within the cell. By the forces that set off that motion, the phonons' mean energy is 64 meV, and so the Huang–Rhys factor is 11. That makes the band 0.50 eV wide at half its height in the cold, and 0.54 eV at 300 K. The two states' parabolas cross 7.0 eV up, which is the classical barrier to capture without light. Any error in HSE06's gap passes into these energies. Stiff modes rule the phonons' mean energy, so the Huang–Rhys factor is a lower bound. This hybrid's light, as it's calculated here, wasn't checked against measurement.", "At a charge of +6 the correction for the cell's size is 2.2 eV. It takes the charge as a point, and hasn't been tested here at so high a charge, so what rests on that state is less sure than usual.", "HSE06 often makes so wide a gap too narrow, by a few tenths of an eV or, in the widest, by over 2 eV, so levels may lie further from one edge or both than is given, and one just inside the true gap may be missed."], "on DD-RSH-CAM": ["Our DFT code then relaxed the perfect cell and twelve of the defect's structures in DD-RSH-CAM, on the same lattice. The perfect cell's atoms moved by up to 0.06 Å, which gained 0.17 eV, and the defect's structures were given the same moves beforehand. The valence-band top and the gap of 6.33 eV are DD-RSH-CAM's by our DFT code for the crystal's own cell, whose atoms were relaxed likewise, but on a k-mesh and with its symmetry kept. That widened the gap by 0.17 eV. DD-RSH-CAM's share of exact exchange falls from 100% at short range to 21% at long range, which is the inverse of the crystal's electronic permittivity, and is half way between at 0.3 Å. Where a band edge is made of d levels whose shell isn't full, DD-RSH-CAM's gap can be far too wide: by 1 to 3 eV in the monoxides from MnO to NiO (Liu et al., 2020, J. Phys.: Condens. Matter 32, 015502). In our tests it is 0.7 eV too wide in TiO₂, whose shell is empty, and in LiCoO₂, whose cobalt has no moment, it is 6.5 eV where HSE06 gives 4.2.", "At each structure's end our DFT code searched for a lower electronic state, with the net spin free. The atoms were held in that search, so it can miss a state that is lower only once they have moved. For the states that count it found none more than 0.03 eV lower.", "At a charge of +4 the defect was also relaxed from the structure and spin that it has in HSE06, which gave no clearly lower state that it holds tightly. Last, this hybrid relaxed the defect straight from each supplied structure. At +6 and −1 that gave the state that counts, whose gain on relaxing is from there.", "With r²SCAN, VASP also relaxed the states that are stable or nearly so in a larger supercell, of 144 atoms whose images lie 12.5 Å apart, and corrected them likewise. That changed their energies by +0.15 eV at +6, +0.31 eV at +5, +0.09 eV at +4, +0.03 eV at +3, +0.07 eV at +2, +0.05 eV at +1, 0.00 eV at 0, +0.07 eV at −1 and +0.06 eV at −2. DD-RSH-CAM wasn't run in that cell, and its energies at those charges are given the same changes. Any other charge takes the change of the nearest one that was repeated, or of that one's earlier structure where the larger cell chose another. But the hybrid's state takes −0.01 eV at −1 instead, which is r²SCAN's change for another of its structures or spins.", "As the Fermi level rises through the gap, the defect's charge goes from +6 to +2, then 0, then −1, then −2. (+6/+2) lies 2.55 eV above the valence-band top and 3.78 eV below the conduction-band bottom. It takes more than one electron at once (negative U), and there the charge +5 lies 1.76 eV higher, +4 lies 0.11 eV higher and +3 lies 0.82 eV higher. (+2/0) lies 2.87 eV above the valence-band top and 3.46 eV below the conduction-band bottom. It takes more than one electron at once (negative U), and there the charge +1 lies 0.60 eV higher. (0/−1) lies 5.81 eV above the valence-band top and 0.52 eV below the conduction-band bottom. (−1/−2) lies 6.01 eV above the valence-band top and 0.32 eV below the conduction-band bottom.", "Counting from the valence-band top, the study from r²SCAN's energies, in HSE06's gap of 5.2 eV, has (+6/+2) at 1.63 eV; (+2/0) at 2.04 eV; (0/−2) at 5.16 eV. That puts (+6/+2) 3.58 eV, (+2/0) 3.17 eV and (0/−2) 0.05 eV below HSE06's conduction-band bottom.", "At a charge of 0, it has 3 Zr at 2.40 to 2.57 Å and 5 O at 2.70 to 2.84 Å, where O had 3 Zr at 2.05 to 2.14 Å and 5 O at 2.53 to 3.01 Å, and lies 0.8 Å off the site. At a charge of −1, with one unpaired electron and 56% of the atoms' spin on two Zr, it has 3 Zr at 2.39 to 2.55 Å and 5 O at 2.68 to 2.85 Å, where O had 3 Zr at 2.05 to 2.14 Å and 5 O at 2.53 to 3.01 Å, and lies 0.7 Å off the site. At a charge of +2, it has 1 O at 1.66 Å, where O had 3 Zr at 2.05 to 2.14 Å (of which 3 Zr are now 2.51 to 3.41 Å away), and lies 1.4 Å off the site. At a charge of −2, it has 4 Zr at 2.40 to 2.66 Å and 4 O at 2.58 to 2.84 Å, where O had 3 Zr at 2.05 to 2.14 Å and 2 O at 2.87 to 2.97 Å, and lies 1.1 Å off the site. At a charge of +6, it has 3 O at 1.51 Å, where O had 3 Zr at 2.05 to 2.14 Å (of which 3 Zr are now 3.51 to 4.84 Å away), and lies 3.1 Å off the site, and 2 Zr atoms have moved 1.3 to 1.5 Å away from the defect's site.", "At a charge of +4 it can rearrange, but the best such structure that was found misses being stable by 0.11 eV where it comes nearest: it has 2 O at 1.59 Å, where O had 3 Zr at 2.05 to 2.14 Å (of which 3 Zr are now 2.53 to 3.46 Å away), and lies 2.0 Å off the site.", "The defect's own relaxation in DD-RSH-CAM gained 1.84 eV at +6, 0.37 eV at +5, 0.39 eV at +4, 0.21 eV at +3, 0.09 eV at +2, 0.08 eV at +1, 0.04 eV at 0, 0.35 eV at −1 and 0.07 eV at −2.", "At a charge of −1 the defect can capture a hole from the valence-band top, which frees 5.81 eV. The atoms then move, by 1.8 amu^½ Å in mass-weighted distance, and give 0.77 eV to phonons, so the emission peaks at 5.03 eV. Of that relaxation, 0.25 eV is the correction for the cell's size, mostly for the ions' polarisation beyond it. The motion and its forces are only those within the cell. By the forces that set off that motion, the phonons' mean energy is 66 meV, and so the Huang–Rhys factor is 12. That makes the band 0.53 eV wide at half its height in the cold, and 0.57 eV at 300 K. The two states' parabolas cross 8.2 eV up, which is the classical barrier to capture without light. Any error in DD-RSH-CAM's gap passes into these energies. Stiff modes rule the phonons' mean energy, so the Huang–Rhys factor is a lower bound. This hybrid's light, as it's calculated here, wasn't checked against measurement.", "At a charge of +6 the correction for the cell's size is 2.2 eV. It takes the charge as a point, and hasn't been tested here at so high a charge, so what rests on that state is less sure than usual.", "The charge −1 is stable by only 0.10 eV, which is within this method's error, so it may not be stable at all."]}, "run_times": ["HSE06 single point, with a search for lower states, in our DFT code, 2 runs (72 atoms): 295 to 384 s each on 8 vCPUs (AMD EPYC, Intel Xeon).", "HSE06 relaxation, with a search for lower states, in our DFT code, 7 runs (72 atoms): 188 to 1,441 s each on 8 vCPUs (AMD EPYC, Intel Xeon).", "HSE06 band edges of the host in our DFT code (12 atoms): 12 s on 16 vCPUs (AMD EPYC).", "HSE06 relaxation of the host's own cell in our DFT code (12 atoms): 41 s on 8 vCPUs (AMD EPYC).", "HSE06 band edges of the host in our DFT code (12 atoms): 31 s on 8 vCPUs (Intel Xeon).", "HSE06 relaxation, with a search for lower states, in our DFT code, 7 runs (72 atoms): 15 to 22 s each on one H200.", "DD-RSH-CAM single point, with a search for lower states, in our DFT code, 2 runs (72 atoms): 334 to 439 s each on 8 vCPUs (AMD EPYC).", "DD-RSH-CAM relaxation, with a search for lower states, in our DFT code, 7 runs (72 atoms): 479 to 1,807 s each on 8 vCPUs (AMD EPYC, Intel Xeon).", "DD-RSH-CAM band edges of the host in our DFT code (12 atoms): 20 s on 16 vCPUs (AMD EPYC).", "DD-RSH-CAM relaxation of the host's own cell in our DFT code (12 atoms): 230 s on 8 vCPUs (Intel Xeon).", "DD-RSH-CAM band edges of the host in our DFT code (12 atoms): 51 s on 8 vCPUs (AMD EPYC).", "DD-RSH-CAM relaxation, with a search for lower states, in our DFT code, 7 runs (72 atoms): 25 to 42 s each on one H200.", "HSE06 single point of a reference in our DFT code, 2 runs (2 to 32 atoms): 10 to 114 s each on 8 vCPUs (AMD EPYC).", "r²SCAN single point, with a search for lower states, in our DFT code, 5 runs (72 atoms): 36 to 149 s each on 8 vCPUs (AMD EPYC, Intel Xeon).", "r²SCAN single point of a reference in our DFT code, 2 runs (2 to 32 atoms): 9 to 12 s each on 8 vCPUs (AMD EPYC).", "G₀W₀ of the host in our DFT code (12 atoms): 22 s on 16 vCPUs (AMD EPYC).", "G₀W₀ of a doped supercell in our DFT code, 2 runs (72 atoms): 55 s each on 16 vCPUs (AMD EPYC)."]}